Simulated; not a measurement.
{"formula": "Cs2SrPa2O7", "space_group": "I4/mmm", "property": "effective masses", "method": {"name": "r²SCAN without spin–orbit coupling or phonons, as the bare bands' conductivity masses, averaged over each edge's carriers at 300 K", "program": "The DFT code and BoltzTraP2 26.3.1"}, "notes": ["A carrier's mass is the harmonic mean over directions.", "The distance to the next band is the least at one k-point, among the states within 0.1 eV of the edge.", "A density-of-states mass gives the effective density of states at 300 K, and can lie under the conductivity mass where a band isn't parabolic.", "In reality an actinide's 5f bands are much changed by spin–orbit coupling and by correlation, which are left out, so the figures for any edge that is made of them are only a rough guide.", "Coordinates of k are in the reciprocal axes of the conventional cell.", "The remaining notes are on the crystal's structure and ground state.", "Few compounds of Pa have been made, so a missing competing phase is likelier than usual.", "Where empty 5f levels set the gap, that in r²SCAN can be far narrower than a hybrid functional's, and we haven't tested it against measurement.", "With spin–orbit coupling a gap in r²SCAN is usually too narrow, so it needn't be nearer the real one than the gap without."], "caution": "Some of these results are doubtful; see the notes after them.", "structure": {"cell": {"a": 4.405, "c": 23.839}, "sites": [["Cs", "4e", 0, 0, 0.194], ["Sr", "2a", 0, 0, 0], ["Pa", "4e", 0, 0, 0.4091], ["O", "2b", 0, 0, 0.5], ["O", "4e", 0, 0, 0.324], ["O", "8g", 0, 0.5, 0.0782]], "relaxed_in": "r²SCAN", "starting_structure": "a calculated one from the Alexandria database"}, "values": {"electron_mass_mₑ": 26, "electron_masses_by_direction_mₑ": {"in the ab plane": 21, "along c": 47}, "electron_density_of_states_mass_mₑ": 23, "effective_density_of_conduction_states_at_300_K_per_cm3": 2.8e+21, "conduction_bottom_at": "Γ", "distance_to_the_next_conduction_band_eV": 0.0, "hole_mass_mₑ": 2.1, "hole_masses_by_direction_mₑ": {"in the ab plane": 3.7, "along c": 1.1}, "hole_density_of_states_mass_mₑ": 3.2, "effective_density_of_valence_states_at_300_K_per_cm3": 1.4e+20, "valence_top_at": "zone-boundary point k = (0, 0, 1)", "distance_to_the_next_valence_band_eV": 0.07}, "ground_state": {"method": "r²SCAN", "program": "dft", "energy_above_hull_meV_per_atom": 0, "magnetic_order": "none"}, "notes_on_the_results": {"notes": ["The conduction band comes within 0.02 eV of its bottom at the zone-boundary point k = (0, 0, 1) too.", "With spin–orbit coupling the conduction bottom is at the zone-boundary point k = (0.5, 0.5, 0), so the electrons' masses may differ from these."], "on_the_method": {"known_error": "We have no test on bands as narrow as its electrons', whose masses depend strongly on the functional, and whose real carriers often hop as small polarons."}}, "run_times": {"this_property": ["r²SCAN single point with band energies, 3 runs (12 atoms, 49 k-points): from 13 s (bands at 3 k-points) to 17 s (bands at 2 k-points) on 4 vCPUs (Intel Xeon), summing to 46 s.", "r²SCAN single point with band energies, 4 runs (12 atoms, 49 k-points): from 8 s (bands at 172 k-points) to 47 s (bands at 320 k-points) on 16 vCPUs, summing to 96 s.", "BoltzTraP2, band interpolation and Boltzmann transport (12 atoms, 13 bands, 328 irreducible k-points): 16 s on 4 vCPUs (AMD EPYC).", "Together these used 30 vCPU-minutes."]}}